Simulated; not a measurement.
{"formula": "Ni6MnO8", "space_group": "Fm-3m", "property": "quasiparticle band gap", "method": {"name": "G₀W₀ from r²SCAN, without phonons or spin–orbit coupling, but for the values that name the coupling", "program": "VASP 6.6.1", "known_error": "In our tests on 16 magnetic insulators of 3d metals, G₀W₀ from r²SCAN missed the measured gap, mostly an optical one, by 0.35 eV on average and by 1.1 at worst, and was usually too narrow."}, "notes": ["The least direct gap is taken within one spin.", "Excitations within a partly filled d shell can absorb light far below this gap.", "VASP gives the quasiparticle levels, in the ground state's magnetic order, and our own scripts extrapolate them in k-points and basis and interpolate them between k-points.", "Coordinates of k are in the reciprocal axes of the conventional cell.", "The remaining notes are on the crystal's structure and ground state.", "r²SCAN+U can choose the wrong magnetic order, or give one to a crystal that really has none."], "caution": "Some of these results are doubtful; see the notes after them.", "structure": {"cell": {"a": 8.333}, "sites": [["Ni", "24d", 0, 0.25, 0.25], ["Mn", "4a", 0, 0, 0], ["O", "8c", 0.25, 0.25, 0.25], ["O", "24e", 0.2287, 0, 0]], "relaxed_in": "r²SCAN+U (U = 2.4 eV on Ni and 1.7 eV on Mn)", "starting_structure": "a measured one from the Crystallography Open Database"}, "values": {"band_gap_eV": 2.83, "gap_type": null, "valence_top_at": "near k = (0.46, 0.46, 0.04)", "conduction_bottom_at": "X", "least_direct_gap_eV": 2.9, "least_direct_gap_at": "X", "numerical_error_eV": 0.2, "band_gap_with_spin_orbit_eV": 2.83, "band_gap_in_r²SCAN_eV": 1.91, "distance_between_the_two_spins'_valence_tops_eV": 0.04, "distance_between_the_two_spins'_conduction_bottoms_eV": 0.43, "quasiparticle_weight_at_valence_top": 0.68, "quasiparticle_weight_at_conduction_bottom": 0.7}, "ground_state": {"method": "r²SCAN+U", "program": "our DFT code", "energy_above_hull_meV_per_atom": 1, "band_gap_eV": 2.36, "magnetic_order": "ferrimagnetic", "kind_of_order_is_decided_in_this_method": false}, "notes_on_the_results": {"notes": ["The d orbitals of Mn and Ni are filled as in the ground state, but neither r²SCAN nor G₀W₀ has a U.", "The valence top is in the minority spin, and the conduction bottom in the other.", "The valence top of the minority spin lies 0.04 eV above the other spin's, and the conduction bottom of the majority spin lies 0.43 eV below the other spin's. So either spin may have the valence top, whichever is named here. The two bottoms lie 0.91 eV apart in r²SCAN+U and 0.24 eV apart in r²SCAN.", "By their charge within the atoms' spheres, at the nearest k-points that were calculated, the states at the top are 55% Ni d and 35% O p, and those at the bottom 51% Mn d, 17% O p and 10% Ni d. Those at the other spin's bottom are 70% Mn d and 18% Ni d. In these runs r²SCAN's own gap is 1.91 eV, and these two states lie 1.95 eV apart in it. The electrons' permittivity ε∞, in the RPA on r²SCAN's orbitals, is 6.9 on the finest mesh, and 5.6 on the one before. The quasiparticles' weights Z are 0.68 at the top and 0.70 at the bottom.", "Convergence: meshes of 4 and 8 k-points, with the screening and the empty bands cut off at 100 eV, put the two edge states 3.15 eV apart. Extrapolating the mesh changes that by +0.05 eV, and extrapolating the basis by −0.37 eV. These steps are numerical, and only their sum is G₀W₀'s gap. The basis's effect was found on a coarse mesh, with cutoffs of up to 380 eV, and carried to these states by a fit on their orbitals. The gap's numerical error is about ±0.20 eV, mostly from interpolating between the mesh's k-points. The error of the conduction bottoms' distance is about ±0.11 eV.", "With spin–orbit coupling and the spins along c, the gap is 2.83 eV and the two spins' conduction bottoms lie 0.43 eV apart. The shifts are those of like states in PBEsol+U, at the edges' k-points and others near them in energy. They are found in a fixed potential, so any reordering of the d orbitals is left out. Self-consistent r²SCAN+U was tried first, but didn't finish, or didn't reach this state or find its like levels.", "The remaining notes are on the crystal's structure and ground state.", "The magnetic order is undecided, since most of the net moment is that of Mn spins, alone or in chains or layers, on which the other spins' couplings largely cancel, and no order was obtained that differs only in that these alternate.", "In its magnetic order, a distortion strains the crystal by up to 0.3%, which is averaged out in the structure that is given."]}, "run_times": {"this_property": ["VASP, G₀W₀@r²SCAN quasiparticle energies with ground states in r²SCAN+U and r²SCAN, 2 runs (15 atoms, 416 bands, 100 eV screening cutoff, spin-polarised): 3.6 min (4 k-points) and 7.6 min (2×2×2 k-mesh) on 16 vCPUs (AMD EPYC).", "VASP, G₀W₀@r²SCAN quasiparticle energies with ground states in r²SCAN+U and r²SCAN, 2 runs (15 atoms, 4 k-points, spin-polarised): 12 min (1,472 bands, 260 eV screening cutoff) and 42 min (2,528 bands, 380 eV screening cutoff) on 32 vCPUs (AMD EPYC).", "VASP, r²SCAN+U band energies with and without spin–orbit coupling, including ground states in r²SCAN+U and r²SCAN, with its SCF unconverged (15 atoms, 4 k-points, spin-polarised): 33 min on 16 vCPUs (AMD EPYC).", "VASP, PBEsol+U band energies with and without spin–orbit coupling, including ground states in r²SCAN+U, r²SCAN and PBEsol+U (15 atoms, 4 k-points, spin-polarised): 5.4 min on 16 vCPUs (AMD EPYC).", "Together these used 42 vCPU-hours."]}}